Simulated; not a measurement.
{"formula": "Mg2Si", "space_group": "Fm-3m", "property": "the optical frequencies, with the atoms that move in each", "method": {"name": "lattice dynamics at Γ, starting from the crystal as relaxed in r²SCAN+D3", "program": "our DFT code", "run_in": "r²SCAN+D3", "as_run": ["Our DFT code calculated the vibrations at Γ by perturbation theory in r²SCAN+D3, for the relaxed crystal."], "in_general": "The harmonic frequencies at the zone centre of the primitive cell are calculated in the ground state's own method and magnetic order, for a metal or an insulator. They leave out the longitudinal shift, anharmonicity and the rest of the zone, so they can't show that a crystal is stable. Against 15 or more crystals' measurements, r²SCAN's and HSE06's highest frequency was typically 2 or 3% off, more if soft. Our DFT code gives the force constants, or VASP the forces on displaced atoms, from which our own scripts take them. The scripts impose the crystal's symmetry and the acoustic sum rule, and find the modes."}, "notes": ["Our DFT code calculated the vibrations at Γ by perturbation theory in r²SCAN+D3, for the relaxed crystal."], "values": {"lowest_optical_vibration_at_Γ_in_cm⁻¹": 271, "highest_vibration_at_Γ_without_the_longitudinal_shift_in_cm⁻¹": 294}, "structure": {"cell": {"a": 6.298}, "sites": [["Mg", "8c", 0.25, 0.25, 0.25], ["Si", "4a", 0, 0, 0]], "relaxed_in": "r²SCAN+D3", "starting_structure": "a measured one from the Crystallography Open Database"}, "notes_on_the_results": {"notes": ["Optical vibrations at Γ in cm⁻¹, each with the element that has the largest share of its kinetic energy: 271 (×3, 100% Mg), 294 (×3, 63% Si). In a polar crystal these are the transverse frequencies.", "Each element's frequency in cm⁻¹, if one of its atoms moved in every primitive cell, all in step, with the other atoms held, as a root mean square over sites and directions: Mg 229 and Si 234. The root mean square of all the frequencies at Γ, with the three acoustic ones as zero, is 231 cm⁻¹."]}, "run_times": {"this_calculation": ["Our DFT code, r²SCAN+D3 DFPT Γ-point phonons with their ground state (3 atoms, 6×6×6 k-mesh): 23 s on 4 vCPUs (Intel Xeon)."]}}